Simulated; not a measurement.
{"formula": "Pb3O4", "space_group": "P4_2/mbc", "property": "pair of antisites", "of": {"defect": "O and Pb on each other's sites", "ends_as": "another defect, in which an exchanged atom lies far from the site that it was given", "charge": 0}, "method": {"name": "r²SCAN supercell, relaxed in a fixed cell", "program": "dft", "known_error": "It wasn't checked against measurement; in seven tests a larger cell changed it by up to 0.34 eV, and may change it by more where the two atoms aren't neighbours or leave their sites."}, "notes": ["Two nearby atoms of unlike elements, from among O and Pb, were exchanged in a supercell of 84 atoms that repeats every 11.1 Å, and all atoms were relaxed in the fixed cell.", "Only the neutral defect was calculated, though in a crystal with a gap a charged one may cost less.", "An element's sites are numbered in the order in which the structure lists them.", "The values leave out spin–orbit coupling.", "The remaining notes are on the crystal's structure and ground state.", "The gap in r²SCAN is typically 20 to 30% too narrow, by our tests."], "caution": "Some of these results are doubtful; see the notes after them.", "structure": {"cell": {"a": 8.903, "c": 6.629}, "sites": [["Pb", "4d", 0, 0.5, 0.25], ["Pb", "8h", 0.1453, 0.1641, 0], ["O", "8g", 0.329, 0.829, 0.25], ["O", "8h", 0.0946, 0.6341, 0]], "relaxed_in": "r²SCAN", "starting_structure": "a measured one from the Crystallography Open Database"}, "values": {"energy_to_exchange_two_nearby_atoms_eV": 5.57}, "ground_state": {"method": "r²SCAN", "program": "dft", "energy_above_hull_meV_per_atom": 0, "magnetic_order": "none"}, "notes_on_the_results": {"notes": ["The cheapest pair that stays exchanged is O1–Pb1 (3.95 Å), whose exchange takes 5.57 eV.", "The exchanged Pb ends 1.6 Å and the exchanged O ends 1.9 Å from the site that it was given, so the energy is that of what the swap turns into, and not of a plain pair of antisites. The distances that shorten by 0.4 Å or more, to under 3.6 Å, are 1 O–Pb from 2.91 to 2.24 Å, 1 O–Pb from 3.18 to 2.24 Å, 2 O–Pb from 3.31 to 2.29 Å, 3 O–Pb from 2.79 to 2.31 Å, 1 Pb–Pb from 3.78 to 3.16 Å, 1 O–O from 2.15 to 1.45 Å and 25 more, which may include new bonds. Besides, 5 O and 3 Pb move by 0.7 to 2.1 Å.", "The crystal's gap in r²SCAN is 1.53 eV, and the swap leaves no level deep in it, and no free electrons or holes. Its filled levels lie up to about 0.1 eV above the valence band.", "A learned potential (PET-OMat) gave DFT its first guesses, and found no other low minimum by pushing the atoms around this pair, leaving aside any in which it goes back. Also relaxed: O2–Pb1 (5.18 Å), 0.45 eV higher. O1–Pb2 (2.23 Å), another O1–Pb2 (2.23 Å), O2–Pb2 (2.33 Å), another O2–Pb2 (2.33 Å), O1–Pb1 (2.15 Å), O2–Pb2 (3.90 Å), another O2–Pb2 (3.90 Å), O2–Pb1 (2.21 Å) and another O2–Pb1 (2.21 Å) don't count, since on relaxing one of the two atoms goes back to its own site. O2–Pb2 (2.79 Å), another O2–Pb2 (2.79 Å), O1–Pb1 (4.14 Å), O1–Pb2 (3.78 Å) and O1–Pb2 (3.79 Å) don't count, since in that potential one of the two atoms goes back to its own site. Further pairs were relaxed only with that potential, which puts O2–Pb1 (5.14 Å) and another O2–Pb1 (5.14 Å) higher, though it can misrank them, but can't rule out O2–Pb2 (5.07 Å), another O2–Pb2 (5.07 Å), O2–Pb2 (4.67 Å) and 2 more. The relaxation kept any symmetry that the pair has, which may be all that stops its atoms from going back.", "The remaining notes are on the crystal's structure and ground state.", "The crystal's relaxation began in space group Pbam with 28 atoms in the primitive cell, and ended within 0.03 Å of the higher symmetry of space group P4_2/mbc."]}, "run_times": {"this_property": ["The learned potential PET-OMat, relaxations of a supercell with an antisite pair, 2 runs (84 atoms): 72 s (9 defect positions) and 2.8 min (14 defect positions) on 16 vCPUs (AMD EPYC).", "r²SCAN relaxation in a fixed cell, 12 runs (84 atoms, 4 k-points): from 4.8 min (12 steps) to 34 min (34 steps) on 16 vCPUs, summing to 2.9 h.", "r²SCAN single point, 23 runs (84 atoms): from 67 s (12 k-points) to 5.1 min (4 k-points, spin-polarised) on 16 vCPUs, summing to 56 min.", "r²SCAN single point, 2 runs (28 atoms): 17 s (12 k-points) and 33 s (36 k-points) on 4 vCPUs (AMD EPYC).", "Together these used 62 vCPU-hours.", "Its runs, timed or not, include those on the perfect crystal."]}}